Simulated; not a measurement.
{"fragment": "OSiO", "formula": "SiO2", "face": "IrSi(011)", "about": "Part of a survey of atoms and small clusters of C, B, Si and P, some with N or O, which a precursor or co-reactant might leave in the thermal atomic layer deposition of IrSi on itself. The slab was cut from the crystal at rev-vdW-DF2's lattice (a = 5.556, b = 3.295, c = 6.265 Å), and is 7.4 Å thick, with its lowest 50% of atoms held and Si outermost. In rev-vdW-DF2 it had the lowest surface energy, by only 1 to 3%, of 38 endings of 9 low-index faces that aren't polar, each in its smallest cell, at chemical potentials midway between those of the film's equilibria with its two neighbouring solids. In rev-vdW-DF2's tests of this slab with Cl, CO and an adatom, a finer k-mesh than the energies' moved an energy of adsorption by up to 0.03 eV (1.6%), and more held layers by 0.07 eV (4.1%), where the percentages are of those energies' mean size.", "method": "Plane-wave PAW DFT. rev-vdW-DF2 made the structures and vibrations, from starts that learned potentials proposed, and r²SCAN+rVV10, optB88-vdW and RPBE are single points on those structures. optB88-vdW is close kin to rev-vdW-DF2, so their agreement shows little, and RPBE has no dispersion, so it binds large fragments too weakly. A star marks what is adsorbed. Each fragment is alone in its cell on a clean face, where a film that grows is crowded and rough. Energies are electronic, with no zero-point energy unless they say so. The slab is Ir48Si48, with its lowest 48 atoms held, in a cell of 1.57 nm² by 22.5 Å, with a dipole correction. Its k-mesh is 2×2 shifted for structures and 2×2 shifted for energies, which are extrapolated from a Gaussian smearing of 0.2 eV. Each energy had a search for lower electronic states. rev-vdW-DF2's also tested for a magnet, and the other methods have spin only where it found one. Free molecules and solids were relaxed in rev-vdW-DF2 too, in cells and meshes of their own, and each method has one cutoff for them and the slab. Atoms count as bonded within 1.22 times the sum of their covalent radii plus 0.1 Å, and hollows of different stacking aren't told apart. Wavenumbers are with the slab held still, so by the reduced mass the stretch of a bond to one of its atoms is too low, by up to about half where that atom is much the lighter.", "search": "The learned potential PET-MAD relaxed 112 starts, which were made by docking it at random sites. It then tried 64 changes to the lowest. Another learned potential relaxed 144 more starts. DFT relaxed 4 of the proposed structures.", "known_errors": ["Against 9 binding energies of H, O and small molecules on Ru, Rh and Ir, derived from measurements, the mean absolute error was 0.33 eV (29% of the mean size) in rev-vdW-DF2, 0.49 (43%) in r²SCAN+rVV10, 0.33 (29%) in optB88-vdW and 0.29 (25%) in RPBE. In rev-vdW-DF2, all of them were too strong. RPBE's error is mostly that of NH₃ and two alkanes, which it binds too weakly or not at all. In rev-vdW-DF2, 7 differences between them of over 0.2 eV (0.61 on average) were 25% off, and 100% had the right sign. So rev-vdW-DF2 missed our pass mark (0.2 eV and 25%, with differences under 50% off and 85% right in sign). Trends between faces are barely tested. No measured case had a halogen, a precursor or a large ligand, or was on Mo or a compound.", "No measured case had B, Si, P, a bare cluster or a C–C scission, and the error in an energy of formation grows with each atom.", "A random 75 early fragments were searched again, about three times as hard and from another seed. In rev-vdW-DF2 that found a state over 0.1 eV lower (3% of a mean formation energy) in 6 of them, by at most 0.8 eV. The larger ones among them had had about 50 to 65 starts on PET-MAD, where later ones have 112."], "first_starts_that_became_something_else_on_PET-MAD": {"SiO* + O*": 1}, "formation_energy_eV": {"reaction": "2 H2O(g) + SiH4(g) → OSiO* + 4 H2(g)", "rev-vdW-DF2": -2.97, "r²SCAN+rVV10": -3.08, "optB88-vdW": -3.08, "RPBE": -2.04, "range": "1.04 eV, 37% of their mean size (0.11 eV without RPBE)", "signs": "agree"}, "in_rev-vdW-DF2": {"bonded": "O to 1 Si (×2); Si to 2 Ir and 2 Si", "bonds_to_the_slab_Å": {"O1–Si(s)": [1.74], "Si2–Ir(s)": [2.36, 2.55], "Si2–Si(s)": [2.58, 2.69], "O3–Si(s)": [1.69]}, "own_bonds_Å": {"O1–Si2": 1.71, "Si2–O3": 1.69}, "bader_charge_e": -1.08, "bader_charges_e": {"O1": -1.57, "Si2": 2.09, "O3": -1.6}, "work_function_eV": {"clean": 4.95, "with_it": 5.22}, "d_band_centre_of_the_bonded_atoms_when_clean_eV": -2.11, "largest_move_of_a_slab_atom_Å": 0.44, "poses_and_their_eV_above_it_on_the_structures_mesh": [["O to 1 Si (×2); Si to 2 Ir and 2 Si", 0.0], ["O to 1 Si (×2); Si to 1 Ir and 2 Si", 0.03], ["O to 1 Si (×2); Si to 1 Ir and 2 Si", 0.14], ["O to 1 Si (×2); Si to 2 Ir and 3 Si", 0.21]], "structure_Å": "O1 0.00 0.00 1.64; Si2 -1.55 -0.50 1.13; O3 -1.66 -2.11 1.62; Si(s) 0.98 -0.26 0.24; Ir(s) -1.09 -0.67 -1.17; Ir(s) -3.51 0.47 -0.18; Si(s) -1.33 -2.88 0.15"}, "run_times": ["a search for a fragment's poses with the learned potential PET-MAD (99 atoms): 469 s on 16 vCPUs (AMD EPYC).", "relaxations with a learned potential, and not DFT (99 atoms): 24 s on one shared H100.", "rev-vdW-DF2 relaxation of a slab, 5 runs (96 to 99 atoms): 55 to 276 s each on 16 vCPUs (AMD EPYC, Intel Xeon).", "rev-vdW-DF2 single point on a slab, with a search for lower electronic states, 4 runs (96 to 99 atoms): 24 to 482 s each on 16 vCPUs (AMD EPYC, Intel Xeon).", "r²SCAN+rVV10 single point on a slab, with a search for lower electronic states, 2 runs (96 to 99 atoms): 126 to 184 s each on 16 vCPUs (AMD EPYC, Intel Xeon).", "optB88-vdW single point on a slab, with a search for lower electronic states, 2 runs (96 to 99 atoms): 24 to 114 s each on 16 vCPUs (AMD EPYC, Intel Xeon).", "RPBE single point on a slab, with a search for lower electronic states, 2 runs (96 to 99 atoms): 22 to 59 s each on 16 vCPUs (AMD EPYC, Intel Xeon).", "rev-vdW-DF2 force constants of an adsorbate by finite differences in the DFT code (99 atoms): 376 s on 16 vCPUs (AMD EPYC)."]}